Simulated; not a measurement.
{"series": "IrO(Cp)* (Cp is cyclopentadienyl, C5H5), on the clean faces of conductors", "what_changes": "the face", "about": "These values are gathered from the members' own records, and the series may have further members that aren't given here. A pair of members is compared in the methods that have both. The methods disagree on it if two put it in opposite orders, each by more than any stated margin, and it's otherwise too close to tell if one is within that margin. Signs are counted likewise. A percentage is null where the mean size is within the margin. Agreement between methods doesn't show that they're right.", "quantities": [{"quantity": "the energy of Ir(solid) + 5 CH4(g) + H2O(g) → IrO(Cp)* + 8.5 H2(g), in eV", "methods_and_checks": ["Plane-wave PAW DFT. rev-vdW-DF2 made the structures and vibrations, from starts that learned potentials proposed, and r²SCAN+rVV10, optB88-vdW and RPBE are single points on those structures. optB88-vdW is close kin to rev-vdW-DF2, so their agreement shows little, and RPBE has no dispersion, so it binds large fragments too weakly. A star marks what is adsorbed. Each fragment is alone in its cell on a clean face, where a film that grows is crowded and rough. Energies are electronic, with no zero-point energy unless they say so. Against 9 binding energies of H, O and small molecules on Ru, Rh and Ir, derived from measurements, the mean absolute error was 0.33 eV (29% of the mean size) in rev-vdW-DF2, 0.49 (43%) in r²SCAN+rVV10, 0.33 (29%) in optB88-vdW and 0.29 (25%) in RPBE. In rev-vdW-DF2, all of them were too strong. RPBE's error is mostly that of NH₃ and two alkanes, which it binds too weakly or not at all. In rev-vdW-DF2, 7 differences between them of over 0.2 eV (0.61 on average) were 25% off, and 100% had the right sign. So rev-vdW-DF2 missed our pass mark (0.2 eV and 25%, with differences under 50% off and 85% right in sign). Trends between faces are barely tested. No measured case had a halogen, a precursor or a large ligand, or was on Mo or a compound. In all 26 whole reactions that were checked against tabulated enthalpies (of metal halides, carbonyls and RuO₄), all four methods put the way from the gaseous precursor to the film too far uphill, by a mean 1.6 to 1.9 eV a molecule (47% to 57% of the mean size). Their spread doesn't show this error, and how it's shared among the steps is unknown."], "members": [{"member": "Ir(100)", "note": "It has a ring that lies on the slab, and holds its Ir by only one carbon, so it's well on the way to splitting. In DFT 1 of its 2 starts didn't stay whole, and the lowest of those became IrO* + (Cp)*, so this minimum may be a high and short-lived one, whose energy is no guide to how strongly the face binds it.", "rev-vdW-DF2": 4.46, "r²SCAN+rVV10": 5.0, "optB88-vdW": 4.48, "RPBE": 6.44}, {"member": "Ir(111)", "note": "It has a ring that lies on the slab, and holds its Ir by only one carbon, so it's well on the way to splitting.", "rev-vdW-DF2": 5.54, "r²SCAN+rVV10": 6.07, "optB88-vdW": 5.53, "RPBE": 7.54}, {"member": "Ir(211)", "note": "It has a ring that lies on the slab, and holds its Ir by only one carbon, so it's well on the way to splitting. In DFT 1 of its 5 starts didn't stay whole, and the lowest of those became IrO* + (Cp)*, so this minimum may be a high and short-lived one, whose energy is no guide to how strongly the face binds it.", "rev-vdW-DF2": 4.38, "r²SCAN+rVV10": 4.77, "optB88-vdW": 4.43, "RPBE": 6.41}], "agreement": {"margin": 0.05, "all methods but RPBE": {"on_each_member's_sign": {"agree": 3, "disagree": 0}, "on_each_pair's_order": {"agree": 2, "disagree": 0, "too_close_to_tell": 1}}, "all methods": {"on_each_member's_sign": {"agree": 3, "disagree": 0}, "on_each_pair's_order": {"agree": 2, "disagree": 0, "too_close_to_tell": 1}}, "r²SCAN+rVV10 against rev-vdW-DF2": {"on_each_member's_sign": {"agree": 3, "disagree": 0}, "on_each_pair's_order": {"agree": 3, "disagree": 0}, "mean_difference": 0.487, "mean_absolute_difference_as_percent_of_the_mean_size": 10.2, "mean_absolute_difference_in_changes_between_members_as_percent_of_their_mean_size": 12.9}, "optB88-vdW against rev-vdW-DF2": {"on_each_member's_sign": {"agree": 3, "disagree": 0}, "on_each_pair's_order": {"agree": 2, "disagree": 0, "too_close_to_tell": 1}, "mean_difference": 0.02, "mean_absolute_difference_as_percent_of_the_mean_size": 0.6, "mean_absolute_difference_in_changes_between_members_as_percent_of_their_mean_size": 5.2}, "RPBE against rev-vdW-DF2": {"on_each_member's_sign": {"agree": 3, "disagree": 0}, "on_each_pair's_order": {"agree": 2, "disagree": 0, "too_close_to_tell": 1}, "mean_difference": 2.0, "mean_absolute_difference_as_percent_of_the_mean_size": 41.8, "mean_absolute_difference_in_changes_between_members_as_percent_of_their_mean_size": 4.3}}}]}